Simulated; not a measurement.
{"title": "Bi in place of Si, by its depth in Si(001)-2×1, strained by +3.0% in its plane", "sort": "surface segregation", "process": "epitaxy on Si from the vapour, or its doping, pretreatment or contamination", "equation": "Bi (deep) + Si (shallow) → Bi (shallow) + Si (deep)", "surface": "Si(001)-2×1, strained by +3.0% in its plane: rows of dimers, eight to a cell. It is clean.", "series": [{"series": "surface segregation, as the dopant changes (crystal: Si; face: (001)-2×1; cover: none; strain: strained by +3.0% in its plane)", "what_changes": "the dopant", "here": "Bi"}, {"series": "surface segregation, as the strain changes (dopant: Bi; crystal: Si; face: (001)-2×1; cover: none)", "what_changes": "the strain", "here": "strained by +3.0% in its plane"}, {"series": "surface segregation, as the cover changes (dopant: Bi; crystal: Si; face: (001)-2×1; strain: strained by +3.0% in its plane)", "what_changes": "the cover", "here": "none"}], "method": {"slab": "The slab has 14 atomic layers, and was built, before its strain, at the bulk's r²SCAN+rVV10 lattice constants. Its lowest two layers are held, as is the underside's ending of H. The top's reconstruction and cover were chosen, and weren't tested against others. The dopant was relaxed from the lattice's sites. No other form, such as an interstitial, was searched for. For this record DFT relaxed all but the 64 held atoms of the slab's 256 (BiSi₂₂₃H₃₂), in a periodic cell of 15.84 by 15.84 Å at 90° (2.51 nm²) that is 30 Å high.", "dft": "Plane-wave PAW DFT in our DFT code, with a cutoff of 510 eV (around which the plane waves fade out), the single k-point (0.25, 0.25), Gaussian smearing of 0.02 eV and a dipole correction. Structures were converged on r²SCAN+rVV10's own forces, to 0.03 eV/Å unless a doubt says otherwise, by our optimiser, in which a learned potential only chooses the next point. Each energy is then a single point with a search for lower electronic states, magnetic ones included. The values in HSE06-D3(BJ), rev-vdW-DF2 and RPBE are such single points on r²SCAN+rVV10's structures, and not those methods' own minima or saddles. RPBE has no dispersion term, so can put a state that dispersion binds, as it does a large adsorbed molecule, far too high.", "search": "Each slab was relaxed by DFT from the built lattice, with no search for rebuilt forms, so a lower form may exist.", "warnings": "The optimiser's points go through the program's interface for dynamics, which can warn of a trajectory's energy whenever the search jumps to an unrelated structure. A real change of electronic state at a given structure shows against its single point, and is then listed as a doubt."}, "known_errors": ["This sort of step missed our check against measurements. Against 6 measured segregation enthalpies on Si(001) and Ge(001), r²SCAN+rVV10 was off by 0.29 eV on average (53% of their mean size), and too low in 4. On the same structures the error was 0.30 eV (53%) in HSE06-D3(BJ), 0.26 eV (47%) in rev-vdW-DF2, 0.28 eV (51%) in RPBE. Of 9 differences over 0.3 eV between those cases, r²SCAN+rVV10 had the right sign in 8, and was off by 0.39 eV (72%) on average. The references are all one laboratory's, from growth that may not have reached equilibrium, and no compound was checked.", "On our structures, mostly of non-metals, VASP's single points repeated 133 of r²SCAN+rVV10's barriers to 0.008 eV on average (1% of their mean size), and 159 reaction energies to 0.012 eV (1%). A finer k-mesh moved such values by under 0.01 eV on average (under 1%), and by 0.17 eV at most.", "Segregation energies can depend more on the k-mesh than that average, where the dopant gives a carrier. A dopant can also give its carrier to the surface's own states, and its energy then needn't have levelled off by the deep reference's layer.", "Energies are electronic ones, extrapolated to no smearing, with no zero-point, thermal or entropy terms and no spin–orbit coupling. They hold for this slab and coverage, and the slab's size wasn't varied for this case."], "doubts": ["Some of these results are doubtful; see the notes after them."], "values": [{"quantity": "segregation energy to the top atomic layer", "definition": "The neutral slab's energy with the Bi atom there, less that with it in the ninth atomic layer, so it's negative where the shallower site is favoured. There is one Bi atom to 251 Å² of the face, so neither state is the dilute bulk's. A state whose carrier was spread out was also relaxed from the structure and moments of one in which it's trapped.", "eV": {"r²SCAN+rVV10": -2.01, "HSE06-D3(BJ)": -1.84, "rev-vdW-DF2": -1.88, "RPBE": -1.95}, "agreement": "The slab's 3 methods with dispersion agree on the sign, and span 0.17 eV, or 8% of r²SCAN+rVV10's value. RPBE, without dispersion, has the same sign as r²SCAN+rVV10."}, {"quantity": "segregation energy to the second atomic layer", "definition": "As for the value before, at this site.", "eV": {"r²SCAN+rVV10": -0.61, "HSE06-D3(BJ)": -0.54, "rev-vdW-DF2": -0.65, "RPBE": -0.66}, "agreement": "The slab's 3 methods with dispersion agree on the sign, and span 0.11 eV, or 18% of r²SCAN+rVV10's value. RPBE, without dispersion, has the same sign as r²SCAN+rVV10."}, {"quantity": "segregation energy to the third atomic layer (between the dimer rows)", "definition": "As for the value before, at this site.", "eV": {"r²SCAN+rVV10": -0.49, "HSE06-D3(BJ)": -0.45, "rev-vdW-DF2": -0.49, "RPBE": -0.52}, "agreement": "The slab's 3 methods with dispersion agree on the sign, and span 0.04 eV, or 8% of r²SCAN+rVV10's value. RPBE, without dispersion, has the same sign as r²SCAN+rVV10."}, {"quantity": "segregation energy to the third atomic layer (under a dimer row)", "definition": "As for the value before, at this site.", "eV": {"r²SCAN+rVV10": -0.11, "HSE06-D3(BJ)": 0.05, "rev-vdW-DF2": -0.11, "RPBE": -0.11}, "agreement": "The slab's 3 methods with dispersion disagree on the sign, and span 0.16 eV, or 145% of r²SCAN+rVV10's value. RPBE, without dispersion, has the same sign as r²SCAN+rVV10."}, {"quantity": "segregation energy to the fourth atomic layer (between the dimer rows)", "definition": "As for the value before, at this site.", "eV": {"r²SCAN+rVV10": -0.43, "HSE06-D3(BJ)": -0.41, "rev-vdW-DF2": -0.43, "RPBE": -0.45}, "agreement": "The slab's 3 methods with dispersion agree on the sign, and span 0.02 eV, or 5% of r²SCAN+rVV10's value. RPBE, without dispersion, has the same sign as r²SCAN+rVV10."}, {"quantity": "segregation energy to the fourth atomic layer (under a dimer row)", "definition": "As for the value before, at this site.", "eV": {"r²SCAN+rVV10": -0.62, "HSE06-D3(BJ)": -0.26, "rev-vdW-DF2": -0.5}}, {"quantity": "segregation energy to the sixth atomic layer", "definition": "As for the value before, at this site.", "eV": {"r²SCAN+rVV10": -0.14, "HSE06-D3(BJ)": -0.15, "rev-vdW-DF2": -0.12, "RPBE": -0.13}, "agreement": "The slab's 3 methods with dispersion agree on the sign, and span 0.03 eV, or 21% of r²SCAN+rVV10's value. RPBE, without dispersion, has the same sign as r²SCAN+rVV10."}], "notes": ["HSE06-D3(BJ)'s values are less sure, since the program warned of the state “Bi in the top atomic layer”, the state “Bi in the second atomic layer”, the state “Bi in the third atomic layer (between the dimer rows)”, the state “Bi in the third atomic layer (under a dimer row)”, the state “Bi in the fourth atomic layer (between the dimer rows)”, the state “Bi in the fourth atomic layer (under a dimer row)”, the state “Bi in the sixth atomic layer” and the state “Bi in the ninth atomic layer” (dispersion reference change, gap may close).", "rev-vdW-DF2's values are less sure, since the program warned of the state “Bi in the fourth atomic layer (under a dimer row)” (unconfirmed state).", "RPBE's values are less sure, since the program warned of the state “Bi in the fourth atomic layer (under a dimer row)” (unconfirmed state)."], "states": {"about": "All of these are r²SCAN+rVV10's, unless a key names another method. An atom's number is its place in the cell, and a bonded neighbour is any atom within about 1.3 times the sum of the covalent radii, which at a saddle can be a mere contact. Bader's charges are left out where their basins were doubtful, and on a slab with covalent bonds between like atoms, where their signs can mislead. Löwdin's are on another scale, and are too positive by the electrons that their orbitals miss, as their mean shows. Atoms' moments are Hirshfeld's. A slab's gap and edges are those of the whole thin slab at its k-points, surface states and underside included, so they aren't the material's own. Those points omit Γ, so they can overstate even the slab's gap, and serve only to compare states. The dipole is the whole cell's, and is positive where its positive end is on top.", "each": [{"state": "Bi in the top atomic layer", "formula": "BiSi₂₂₃H₃₂", "forms_relaxed_by_dft": 2, "bonded_neighbours_Å": {"Bi11": "Si12 2.73, Si23 2.73, Si27 2.73"}, "loewdin_charges_e": {"Bi11": 0.2, "mean of all atoms": 0.04}, "moments_muB": {"cell": -1.0, "Si12": -0.51, "Si1": -0.46, "Si2": 0.32}, "gap_eV": {"r²SCAN+rVV10": 0.39, "HSE06-D3(BJ)": 0.6}, "band_edges_from_the_vacuum_eV": {"r²SCAN+rVV10": {"highest_filled": -4.99, "lowest_empty": -4.6}, "HSE06-D3(BJ)": {"highest_filled": -5.05, "lowest_empty": -4.45}}, "dipole_e_Å": -0.12, "positions_Å": "Bi11 8.59 7.92 24.64; Si12 11.22 7.92 23.93; Si23 8.03 5.92 22.87; Si27 8.03 9.91 22.87"}, {"state": "Bi in the second atomic layer", "formula": "BiSi₂₂₃H₃₂", "forms_relaxed_by_dft": 4, "bonded_neighbours_Å": {"Bi23": "Si11 2.66, Si39 2.71, Si38 2.72, Si7 2.76"}, "loewdin_charges_e": {"Bi23": 0.28, "mean of all atoms": 0.04}, "moments_muB": {"cell": 1.0, "Si13": 0.43, "Si14": -0.33, "Si8": 0.23, "Si11": 0.12}, "gap_eV": {"r²SCAN+rVV10": 0.32, "HSE06-D3(BJ)": 0.46}, "band_edges_from_the_vacuum_eV": {"r²SCAN+rVV10": {"highest_filled": -5.05, "lowest_empty": -4.73}, "HSE06-D3(BJ)": {"highest_filled": -5.03, "lowest_empty": -4.58}}, "dipole_e_Å": -0.31, "positions_Å": "Si7 8.80 3.63 24.61; Si11 9.10 8.16 23.66; Bi23 7.94 5.82 23.17; Si38 5.72 5.95 21.60; Si39 9.99 5.93 21.39"}, {"state": "Bi in the third atomic layer (between the dimer rows)", "formula": "BiSi₂₂₃H₃₂", "forms_relaxed_by_dft": 2, "bonded_neighbours_Å": {"Bi38": "Si54 2.69, Si58 2.70, Si22 2.70, Si23 2.71"}, "loewdin_charges_e": {"Bi38": 0.3, "mean of all atoms": 0.04}, "moments_muB": {"cell": 1.0, "Si1": 0.42, "Si2": -0.31, "Si12": 0.16, "Si7": 0.15}, "gap_eV": {"r²SCAN+rVV10": 0.19, "HSE06-D3(BJ)": 0.28}, "band_edges_from_the_vacuum_eV": {"r²SCAN+rVV10": {"highest_filled": -4.98, "lowest_empty": -4.8}, "HSE06-D3(BJ)": {"highest_filled": -4.94, "lowest_empty": -4.66}}, "dipole_e_Å": -0.39, "positions_Å": "Si22 3.57 5.82 23.11; Si23 8.35 6.07 23.14; Bi38 5.96 5.94 21.86; Si54 5.97 3.78 20.24; Si58 5.92 8.09 20.25"}, {"state": "Bi in the third atomic layer (under a dimer row)", "formula": "BiSi₂₂₃H₃₂", "forms_relaxed_by_dft": 2, "bonded_neighbours_Å": {"Bi39": "Si59 2.65, Si55 2.65, Si24 2.70, Si23 2.70, Si11 3.22, Si8 3.22"}, "loewdin_charges_e": {"Bi39": 0.39, "mean of all atoms": 0.04}, "moments_muB": {"cell": 1.0, "Si13": -0.46, "Si14": 0.34, "Si11": 0.19, "Si8": 0.18}, "gap_eV": {"r²SCAN+rVV10": 0.23, "HSE06-D3(BJ)": 0.36}, "band_edges_from_the_vacuum_eV": {"r²SCAN+rVV10": {"highest_filled": -5.0, "lowest_empty": -4.77}, "HSE06-D3(BJ)": {"highest_filled": -4.98, "lowest_empty": -4.63}}, "dipole_e_Å": -0.4, "positions_Å": "Si8 10.92 3.95 23.71; Si11 8.88 7.92 23.71; Si23 7.88 5.86 23.18; Si24 11.92 6.01 23.18; Bi39 9.90 5.94 21.39; Si55 9.87 3.71 19.97; Si59 9.93 8.17 19.97"}, {"state": "Bi in the fourth atomic layer (between the dimer rows)", "formula": "BiSi₂₂₃H₃₂", "forms_relaxed_by_dft": 2, "bonded_neighbours_Å": {"Bi58": "Si75 2.68, Si42 2.69, Si38 2.69, Si74 2.69"}, "loewdin_charges_e": {"Bi58": 0.29, "mean of all atoms": 0.04}, "moments_muB": {"cell": 1.0, "Si12": 0.39, "Si11": -0.33, "Si9": 0.16, "Si6": 0.15}, "gap_eV": {"r²SCAN+rVV10": 0.2, "HSE06-D3(BJ)": 0.3}, "band_edges_from_the_vacuum_eV": {"r²SCAN+rVV10": {"highest_filled": -5.02, "lowest_empty": -4.82}, "HSE06-D3(BJ)": {"highest_filled": -4.97, "lowest_empty": -4.67}}, "dipole_e_Å": -0.49, "positions_Å": "Si38 5.91 5.70 21.93; Si42 5.91 10.14 21.93; Bi58 5.96 7.92 20.41; Si74 3.82 7.92 18.77; Si75 8.08 7.92 18.76"}, {"state": "Bi in the fourth atomic layer (under a dimer row)", "formula": "BiSi₂₂₃H₃₂", "forms_relaxed_by_dft": 2, "bonded_neighbours_Å": {"Bi59": "Si75 2.69, Si76 2.71, Si43 2.94, Si39 2.95, Si11 3.04"}, "loewdin_charges_e": {"Bi59": 0.21, "mean of all atoms": 0.04}, "moments_muB": {"cell": 1.0, "Si15": 0.27, "Si7": 0.26, "Bi59": 0.26, "Si11": 0.18}, "gap_eV": {"r²SCAN+rVV10": 0.22, "HSE06-D3(BJ)": 0.32}, "band_edges_from_the_vacuum_eV": {"r²SCAN+rVV10": {"highest_filled": -4.89, "lowest_empty": -4.67}, "HSE06-D3(BJ)": {"highest_filled": -4.85, "lowest_empty": -4.53}}, "dipole_e_Å": -0.36, "positions_Å": "Si11 9.01 7.92 23.44; Si39 9.91 5.28 21.84; Si43 9.91 10.55 21.84; Bi59 9.91 7.92 20.53; Si75 7.78 7.92 18.89; Si76 12.08 7.92 18.90"}, {"state": "Bi in the sixth atomic layer", "formula": "BiSi₂₂₃H₃₂", "forms_relaxed_by_dft": 2, "bonded_neighbours_Å": {"Bi87": "Si102 2.64, Si71 2.65, Si75 2.65, Si103 2.66"}, "loewdin_charges_e": {"Bi87": 0.3, "mean of all atoms": 0.04}, "moments_muB": {"cell": 1.0, "Si1": 0.43, "Si2": -0.33, "Si7": 0.15, "Si12": 0.14}, "gap_eV": {"r²SCAN+rVV10": 0.22, "HSE06-D3(BJ)": 0.31}, "band_edges_from_the_vacuum_eV": {"r²SCAN+rVV10": {"highest_filled": -5.02, "lowest_empty": -4.81}, "HSE06-D3(BJ)": {"highest_filled": -4.99, "lowest_empty": -4.67}}, "dipole_e_Å": -0.67, "positions_Å": "Si71 7.90 3.74 19.09; Si75 7.86 8.14 19.08; Bi87 7.87 5.94 17.61; Si102 5.72 5.94 16.07; Si103 10.10 5.94 16.15"}, {"state": "Bi in the ninth atomic layer", "formula": "BiSi₂₂₃H₃₂", "forms_relaxed_by_dft": 3, "bonded_neighbours_Å": {"Bi139": "Si122 2.65, Si151 2.65, Si155 2.65, Si123 2.65"}, "loewdin_charges_e": {"Bi139": 0.3, "mean of all atoms": 0.04}, "moments_muB": {"cell": 1.0, "Si1": 0.43, "Si2": -0.32, "Si4": 0.14, "Si7": 0.13}, "gap_eV": {"r²SCAN+rVV10": 0.19, "HSE06-D3(BJ)": 0.27}, "band_edges_from_the_vacuum_eV": {"r²SCAN+rVV10": {"highest_filled": -5.01, "lowest_empty": -4.82}, "HSE06-D3(BJ)": {"highest_filled": -4.96, "lowest_empty": -4.69}}, "dipole_e_Å": -0.99, "positions_Å": "Si122 5.72 7.92 15.07; Si123 10.13 7.92 15.12; Bi139 7.93 7.92 13.63; Si151 7.92 5.73 12.13; Si155 7.92 10.11 12.13"}]}, "notes_on_the_results": {"doubts": ["In at least one state a bare dimer is flat, with opposed spins, where the clean face's are buckled. ", "As DFT relaxed the state “Bi in the fourth atomic layer (under a dimer row)”, Si7–Si39 and Si15–Si43 formed.", "The slab is bonded otherwise in the state “Bi in the third atomic layer (under a dimer row)” than in “Bi in the ninth atomic layer” (Si8–Bi39 and Si11–Bi39 formed), so the energy between them includes that rebuilding.", "The slab is bonded otherwise in the state “Bi in the fourth atomic layer (under a dimer row)” than in “Bi in the ninth atomic layer” (Si8–Si39, Si11–Bi59 and Si16–Si43 formed), so the energy between them includes that rebuilding.", "In the deep reference an unpaired carrier is trapped on Si1, 14.8 Å from the dopant. So that is no neutral dopant in the bulk, and each value depends on the reference's depth, through the two charges' attraction.", "The single point of the state “Bi in the top atomic layer” has a force of 0.39 eV/Å, where the run that made its structure had 0.02.", "The single point of the state “Bi in the third atomic layer (under a dimer row)” has a force of 0.41 eV/Å, where the run that made its structure had 0.01."]}, "run_times": ["a run of our DFT code that needed more memory, 17 runs (256 atoms): 1,854 to 12,261 s each on 16 vCPUs (AMD EPYC, Intel Xeon).", "r²SCAN+rVV10 relaxation in our DFT code, with the learned potential PET-MAD choosing the steps, 17 runs (256 atoms): 1,251 to 7,723 s each on 32 vCPUs (AMD EPYC, Intel Xeon).", "r²SCAN+rVV10 single point in our DFT code, with a search for lower electronic states, 22 runs (256 atoms): 424 to 2,540 s each on 16 vCPUs (AMD EPYC, AMD EPYC 9755, Intel Xeon).", "r²SCAN+rVV10 relaxation in our DFT code, with the learned potential PET-MAD choosing the steps, 5 runs (256 atoms): 367 to 3,341 s each on 16 vCPUs (AMD EPYC, Intel Xeon).", "rev-vdW-DF2 single point in our DFT code, with a search for lower electronic states, 8 runs (256 atoms): 366 to 1,513 s each on 16 vCPUs (AMD EPYC, AMD EPYC 9755, Intel Xeon, Intel Xeon 6975P-C).", "RPBE single point in our DFT code, with a search for lower electronic states, 8 runs (256 atoms): 367 to 1,087 s each on 16 vCPUs (AMD EPYC, AMD EPYC 9755, Intel Xeon).", "HSE06-D3(BJ) single point in our DFT code, with a search for lower electronic states, 8 runs (256 atoms): 37 to 69 s each on one H100."]}